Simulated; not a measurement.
{"formula": "Eu3Sb4S9", "space_group": "Pnma", "property": "a calculation that gave no result", "of": "relaxed structure and ground state", "method": {"name": "AM05", "program": "VASP 6.6.1", "in_general": "The crystal is relaxed with density functional theory in VASP, a plane-wave PAW code, using AM05, a GGA functional, with spin. DFT starts from a learned potential's guess (PET-MAD or PET-OMat) where that lies near the starting structure, and from the starting structure too where the guess goes far. A few collinear magnetic orders are tried wherever a moment survives, and the relaxation keeps the starting symmetry unless such an order lowers it. All this is at 0 K, for perfectly ordered crystals, without zero-point energy, spin–orbit coupling, a Hubbard U or long-range dispersion forces. VASP gives the energies, forces and stresses, and our own optimiser moves the atoms and the cell, with the stress corrected for the finite cutoff."}, "notes": ["Its times may leave out other runs that it had begun."], "structure": {"relaxed_in": null, "starting_structure": "a measured one from the Crystallography Open Database", "before_relaxation": {"space_group": "Pnma", "cell": {"a": 16.495, "b": 4.031, "c": 23.843}, "sites": [["Eu", "4c", 0.057, 0.25, 0.2335], ["Eu", "4c", 0.1222, 0.25, 0.0543], ["Eu", "4c", 0.3259, 0.25, 0.1731], ["Sb", "4c", 0.0879, 0.25, 0.8936], ["Sb", "4c", 0.1681, 0.25, 0.5052], ["Sb", "4c", 0.2542, 0.25, 0.8208], ["Sb", "4c", 0.4714, 0.25, 0.894], ["S", "4c", 0.0394, 0.25, 0.6956], ["S", "4c", 0.1372, 0.25, 0.3486], ["S", "4c", 0.2498, 0.25, 0.59], ["S", "4c", 0.2533, 0.25, 0.9647], ["S", "4c", 0.2971, 0.25, 0.7237], ["S", "4c", 0.3653, 0.25, 0.3006], ["S", "4c", 0.4369, 0.25, 0.0672], ["S", "4c", 0.4384, 0.25, 0.4635], ["S", "4c", 0.4481, 0.25, 0.6381]]}}, "notes_on_the_results": {"notes": ["It was stopped before it finished."]}, "run_times": {"this_calculation": ["The learned potential PET-OMat, first guess at the structure, which DFT may not use (64 atoms): 12 s on 4 vCPUs (AMD EPYC).", "VASP, AM05 single point, 2 runs (64 atoms, 6 k-points, spin-polarised, light settings): 37 to 42 min each on 32 vCPUs (AMD EPYC).", "The learned potential PET-OMat, finite-difference Hessian to precondition DFT's relaxation, 2 runs (64 atoms): 16 to 17 s each on 4 vCPUs (Intel Xeon).", "VASP, AM05 relaxation, unfinished, 2 runs (64 atoms, spin-polarised): 10 h (12 k-points) and 10 h (8 k-points) on 32 vCPUs (AMD EPYC).", "Together these used 682 vCPU-hours."]}}